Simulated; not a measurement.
{"formula": "LaMg2NbN4", "space_group": "Pmn2_1", "property": "lattice thermal conductivity", "of": {"temperature_K": 300}, "method": {"name": "the phonons' Boltzmann equation with three-phonon, four-phonon and isotope scattering, and wave-like tunnelling between branches, on forces from r²SCAN", "program": "The DFT code, phono3py 4.13 and FourPhonon 1.3, with our own scripts for the force constants", "known_error": "In our test of r²SCAN near 300 K on 44 crystals that are bonded in three dimensions, it lay typically 13% above single crystals' measured values and 50% above polycrystals', and one in ten was off by a factor of 2."}, "notes": ["The crystal is taken as perfectly ordered, and any mixing of its elements on one kind of site, as in a solid solution, would usually lower the conductivity, and greatly if their masses differ widely.", "The conductivity is a mean over directions, for the perfect lattice as it is at 0 K, whether or not that survives to this temperature.", "The force constants were fitted to the forces in 86 randomly displaced supercells, with Born charges found by perturbation theory with r²SCAN.", "The strongest bonds set the cubic forces' share, which says little of a loosely held atom.", "The carriers' medians are weighted by the heat that each mode carries, and that of the free path needn't be the product of the other two. These medians follow whichever modes still carry the heat, so more scattering can raise them.", "The carriers' speed along a direction is only its part that way, and the figures that name no direction are of the mean.", "Branches are counted from the lowest at each wavevector.", "The phonons' mesh has 441 wavevectors, and a listed mode's share of the heat is that of all its equivalent wavevectors together. The modes nearest Γ also stand for the longer waves that the mesh misses, so their shares, and those of the lowest frequencies, depend on the mesh.", "Tunnelling between branches is in the conductivity, and is left out of the shares of the heat and of the medians.", "An element's sites are numbered in the order in which the structure lists them.", "Wavevectors q are in the reciprocal axes of the conventional cell.", "The remaining notes are on the crystal's structure and ground state.", "The gap in r²SCAN is typically 20 to 30% too narrow, by our tests."], "values": {"conductivity_W_per_m_K": 8.7, "conductivity_by_axis_W_per_m_K": {"a": 12, "b": 5.6, "c": 8.5}, "isotopically_pure_conductivity_W_per_m_K": 8.8, "conductivity_in_100_nm_grains_W_per_m_K": 4.4, "conductivity_by_axis_within_one_100_nm_grain_W_per_m_K": {"a": 6.0, "b": 2.8, "c": 4.6}, "frequency_below_which_heat_is_carried_in_100_nm_grains_cm-1": {"50%": 73, "90%": 270}, "percent_of_heat_by_the_lowest_three_branches_in_100_nm_grains": 57, "lattice_thermal_diffusivity_mm2_per_s": 4.1, "isochoric_heat_capacity_MJ_per_m3_K": 2.09, "heat_carriers": {"median_free_path_nm": 110, "median_speed_km_per_s": 3.1, "median_lifetime_ps": 32, "percent_of_heat_capacity_that_carries_half_the_heat": 0.52}, "heat_carriers_along_the_best_direction": {"median_speed_km_per_s": 2.9, "median_lifetime_ps": 31, "percent_of_heat_capacity_that_carries_half_the_heat": 0.3}, "heat_carriers_along_the_worst_direction": {"median_speed_km_per_s": 2.2, "median_lifetime_ps": 32, "percent_of_heat_capacity_that_carries_half_the_heat": 0.17}, "frequency_below_which_heat_is_carried_cm-1": {"50%": 52, "90%": 216}, "percent_of_heat_by_frequency_cm-1": {"0 to 50": 49, "50 to 100": 32, "100 to 150": 5, "150 to 200": 3, "200 to 250": 4, "250 to 300": 3, "over 300": 4}, "percent_of_heat_by_branch": {"1": 22, "2": 34, "3": 21, "4": 2, "5": 4, "6": 2, "7 to 48": 15}, "modes_that_carry_the_most_heat": [{"branch": 2, "at": "q = (1/7, 0, 0)", "equivalent_wavevectors": 2, "frequency_cm-1": 25, "speed_km_per_s": 3.9, "lifetime_ps": 210, "percent_of_heat": 4.8}, {"branch": 3, "at": "q = (1/7, 0, 0)", "equivalent_wavevectors": 2, "frequency_cm-1": 41, "speed_km_per_s": 6.2, "lifetime_ps": 74, "percent_of_heat": 4.2}, {"branch": 2, "at": "q = (0, 0, 1/9)", "equivalent_wavevectors": 2, "frequency_cm-1": 24, "speed_km_per_s": 3.5, "lifetime_ps": 180, "percent_of_heat": 3.4}, {"branch": 3, "at": "q = (1/7, 0, 1/9)", "equivalent_wavevectors": 4, "frequency_cm-1": 60, "speed_km_per_s": 6.2, "lifetime_ps": 32, "percent_of_heat": 3.3}, {"branch": 3, "at": "q = (0, 0, 1/9)", "equivalent_wavevectors": 2, "frequency_cm-1": 43, "speed_km_per_s": 6.0, "lifetime_ps": 53, "percent_of_heat": 3.1}, {"branch": 2, "at": "q = (1/7, 1/7, 0)", "equivalent_wavevectors": 4, "frequency_cm-1": 36, "speed_km_per_s": 3.3, "lifetime_ps": 88, "percent_of_heat": 2.9}, {"branch": 1, "at": "q = (1/7, 0, 0)", "equivalent_wavevectors": 2, "frequency_cm-1": 20, "speed_km_per_s": 3.2, "lifetime_ps": 170, "percent_of_heat": 2.6}, {"branch": 2, "at": "q = (0, 1/7, 1/9)", "equivalent_wavevectors": 4, "frequency_cm-1": 36, "speed_km_per_s": 3.2, "lifetime_ps": 80, "percent_of_heat": 2.6}], "heat_capacity_weighted_anharmonic_linewidth_percent_of_frequency": 1.2, "cubic_forces_at_classical_thermal_displacements_percent_of_harmonic": 15, "four_phonon_percent_of_heat_carrying_phonons_scattering": 3, "tunnelling_percent_of_conductivity": 2}, "structure": {"cell": {"a": 7.4, "b": 5.938, "c": 5.465}, "sites": [["La", "2a", 0, 0.1776, 0], ["Mg", "4b", 0.2493, 0.3316, 0.4846], ["Nb", "2a", 0, 0.8056, 0.4797], ["N", "2a", 0, 0.1352, 0.5322], ["N", "2a", 0, 0.786, 0.1245], ["N", "4b", 0.2162, 0.6608, 0.6055]], "relaxed_in": "r²SCAN", "starting_structure": "a calculated one from the Alexandria database"}, "ground_state": {"method": "r²SCAN", "program": "dft", "energy_above_hull_meV_per_atom": 10, "magnetic_order": "none"}, "notes_on_the_results": {"notes": ["The conductivity would be 3% higher without four-phonon scattering, and unchanged in the relaxation-time approximation.", "Our own correction for the longest sound waves, which phono3py's mesh samples poorly, gives 17% of the conductivity.", "The grains' walls are taken to scatter every phonon. The conductivity in grains includes 0.20 W/(m K) of tunnelling, which was calculated again with the walls' scattering added to the modes' widths. The values by axis within one grain include tunnelling.", "By the fitted force constants, the lowest optical mode at Γ is 87 cm⁻¹, moving the atoms mostly along a, with 74% of its kinetic energy on La, 14% on Nb and 12% on N (11% on N3); and the lowest mode of the waves that double the cell, at q = (0, 1/2, 0), is 53 cm⁻¹, moving the atoms mostly along a, with 63% of its kinetic energy on La, 16% on N (11% on N3) and 12% on Mg. A mode can be low because its atoms are heavy, so these shares needn't show which atom is held most loosely.", "A separate calculation of its harmonic spectrum, by frozen waves, found no imaginary mode at its own wavevectors."]}, "run_times": {"this_property": ["Drawing of randomly displaced supercells: 2 s on 4 vCPUs (AMD EPYC).", "r²SCAN single point, 66 runs: from 7 s (48 atoms, 2×2×2 k-mesh) to 23 s (80 atoms, 2×2×2 k-mesh) on 16 vCPUs (AMD EPYC), summing to 14 min.", "r²SCAN single point, 24 runs: from 18 s (48 atoms, 4 k-points) to 29 s (64 atoms, 4 k-points) on 4 vCPUs (AMD EPYC), summing to 9.8 min.", "r²SCAN DFPT permittivity and Born charges with their ground state (16 atoms, 36 k-points, further k-points of its own for the field's response): 18 s on 16 vCPUs (AMD EPYC).", "phono3py and FourPhonon, phonon Boltzmann transport with three-phonon scattering and randomly sampled four-phonon processes, after a fit of force constants to given forces (16 atoms, 441 three-phonon q-points): 3.4 min on 16 vCPUs (AMD EPYC).", "Together these used 5.3 vCPU-hours."]}}